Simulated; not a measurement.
{"formula": "DyY3N4", "space_group": "Pm-3m", "property": "refractive index and optical absorption", "method": {"name": "r²SCAN by independent particles, moved to HSE06's gap, without excitons, local fields, phonons or spin–orbit coupling", "program": "our DFT code", "known_error": "We have no test with 4f electrons held in the core, and in our tests on 54 other crystals with direct gaps over 1.2 eV, it missed the refractive index measured below the gap by 3% on average."}, "notes": ["The 4f electrons of Dy are held in the core, so every transition from or to them is missing, and the real crystal can absorb light below these onsets.", "The onsets share the error of HSE06's gap. In our tests on six semiconductors with 4f electrons in the core, HSE06's gap was narrower than the measured one, mostly an edge of absorption, by 0.35 eV on average and by up to 0.6.", "The remaining notes are on the crystal's structure and ground state.", "Dy is calculated as trivalent, with its 4f electrons held in the core, so their moment and levels are left out. Its PAW file is pslibrary's, regenerated with an added f projector that was set by agreement with VASP."], "caution": "Some of these results are doubtful; see the notes after them.", "structure": {"cell": {"a": 4.894}, "sites": [["Dy", "1a", 0, 0, 0], ["Y", "3c", 0, 0.5, 0.5], ["N", "1b", 0.5, 0.5, 0.5], ["N", "3d", 0.5, 0, 0]], "relaxed_in": "r²SCAN", "starting_structure": "a calculated one from the Alexandria database"}, "values": {"refractive_index_at_long_wavelengths": 2.94, "electronic_permittivity": 8.65, "refractive_index_at_589_nm": 2.99, "abbe_number": null, "onset_of_direct_absorption_at_1_per_μm_eV": 1.39, "onset_above_band_gap_eV": 0.36, "onset_of_direct_absorption_at_10_per_μm_eV": 1.55, "direct_absorption_at_589_nm_per_μm": 19, "efficiency_of_an_ideal_solar_cell_0.5_μm_thick_by_direct_absorption_percent": 23.6}, "ground_state": {"method": "r²SCAN", "program": "our DFT code", "energy_above_hull_meV_per_atom": 0, "magnetic_order_without_4f_moments": "none"}, "notes_on_the_results": {"notes": ["Every transition is moved up by 0.51 eV, which makes the least direct gap 1.03 eV, as in HSE06. That is also its band gap.", "The transition across r²SCAN's least direct gap, at Γ, is weak: its Kane energy 2|p|²/m is 0.01 eV, as a mean over polarisations. Several states lie at each end, and the Kane energy is summed over those at one end. The first transition at that point whose mean Kane energy is 1 eV or more lies 0.39 eV higher.", "Direct absorption that is under 1 per μm, but can still matter in a thick piece, begins at the least direct gap of 1.03 eV.", "Up to 8 eV, the mean ε₂, smoothed by 0.1 eV, has a peak of 5.4 at 1.9 eV.", "Light of 589 nm lies above the direct gap, so the index there is the real part of a complex one, which we haven't tested and which can change fast with the wavelength. The index doesn't rise from 656 nm to 486, where it is 3.15 and 2.78, so it has no Abbe number.", "Sunlight (AM1.5G) offers 46.6 mA/cm² above the band gap of 1.03 eV, of which a film 500 nm thick on a mirror, with no reflection at its front, absorbs 35.0. With only the radiative loss of a perfect absorber with that gap, a film's efficiency would be 23.6%.", "The remaining notes are on the crystal's structure and ground state.", "At its size, the gap in r²SCAN is typically 20 to 40% too narrow, by our tests, and can be under half the real one."]}, "run_times": {"this_property": ["Our DFT code, HSE06 single point (8 atoms, 128 k-points): 18 s on 16 vCPUs (Intel Xeon).", "Our DFT code, r²SCAN single point with independent-particle optics (8 atoms, 7×7×7 k-mesh, 78 bands, k·p interpolation between the k-points): 42 s on 4 vCPUs (Intel Xeon).", "Our DFT code, r²SCAN single point with independent-particle optics (8 atoms, 7×7×7 k-mesh, 1 k-point for the optics, 32 empty bands): 11 s on 4 vCPUs (Intel Xeon).", "Together these used 8.3 vCPU-minutes."]}}